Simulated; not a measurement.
{"formula": "Sr3La2N4", "space_group": "C2/m", "property": "dielectric response", "method": {"name": "r²SCAN perturbation theory, at 0 K", "program": "dft", "known_error": "In our tests against measurements, in r²SCAN, electronic permittivities were typically 5% off (81 crystals)."}, "notes": ["HSE06, or a U, can also open a gap in a crystal that is really a metal, and an insulator's response then doesn't apply to it."], "caution": "Some of these results are doubtful; see the notes after them.", "values": {"static_permittivity": null, "electronic_permittivity": null, "ionic_permittivity": null, "refractive_index": null, "principal_refractive_indices": null, "birefringence": null, "reflectance_below_the_gap": null, "electronic_polarisability_Å3_per_formula_unit": null, "static_permittivity_tensor": null, "electronic_permittivity_tensor": null, "born_charges_e": null, "infrared_active_frequencies_cm-1": null, "permittivity_that_each_adds": null, "other_optical_frequencies_cm-1": null, "highest_polar_longitudinal_frequency_cm-1": null}, "structure": {"cell": {"a": 12.61, "b": 3.774, "c": 9.511, "beta": 120.64}, "sites": [["Sr", "2a", 0, 0, 0], ["Sr", "4i", 0.2085, 0, 0.8254], ["La", "4i", 0.3915, 0, 0.6307], ["N", "4i", 0.2004, 0, 0.3199], ["N", "4i", 0.4104, 0, 0.1236]], "relaxed_in": "r²SCAN", "starting_structure": "a calculated one from the Alexandria database"}, "ground_state": {"method": "r²SCAN", "program": "dft", "energy_above_hull_meV_per_atom": 60, "magnetic_order": "none"}, "notes_on_the_results": {"notes": ["No permittivity is given. In r²SCAN the crystal has no gap, so it screens a steady field completely.", "The crystal has no gap in r²SCAN, and a separate run found one of 0.21 eV in HSE06.", "The remaining notes are on the crystal's structure and ground state.", "The ground state's bands, in r²SCAN, touch or overlap only slightly, and that functional can close a real gap."]}}